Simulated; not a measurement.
{"material": "amorphous Ti₀.₉Ta₀.₁O₂.₀₅ on InAlAs₂", "family": "amorphous insulators on silicon, germanium and other cubic channels", "design": {"channel": "InAlAs2", "host": "Ti", "guest": "Ta", "share": 0.1, "nitrogen": 0}, "what": "one periodic stack of amorphous Ti₀.₉Ta₀.₁O₂.₀₅ and InAlAs₂(001), with two interfaces", "formula": "Al24In24Ta4Ti40As40O102", "method": "A stack is periodic, with two abrupt interfaces on InAlAs₂(001), and has no native oxide, interlayer, hydrogen or fixed charge. Both of the channel's faces end in Al and In. The insulator has just enough extra anions to take the electrons of the faces' cut bonds. The channel is an unstrained, ordered cell of eight atoms, and not a random alloy. The insulator was melted and quenched between the faces by the learned potential PET-MAD, with every mass set to 25 u, under restraints that keep the channel whole, its back bonds free of anions, the anions apart and the film unpolarised. Then r²SCAN relaxed it for up to about eight steps at one k-point, with the channel's inner planes held, and lined up the two sides by the potentials at their atoms. The insulator's edges are medians over 6 cells of the glass alone, which PET-MAD quenched and r²SCAN relaxed. They are from PBE0 with 1/ε∞ of exact exchange, in one snapshot of PET-MAD's zero-point and 300 K vibrations. The channel's edges are HSE06's at r²SCAN's lattice, with the valence edge raised as spin–orbit coupling raises r²SCAN's. The code is our DFT code, but for the channel's lattice and spin–orbit shift and the glass's ε∞, which are VASP's.", "check_against_measurements": {"summary": "This method failed its check, against internal photoemission from one group on 12 channels and photoemission from seven groups on silicon. Between channels, a change in the insulator's conduction edge over the channel's valence edge was 0.68 eV off (root mean square), where 0.5 was allowed and predicting no change gives 0.70. A change of insulator was 0.69 eV off for electrons, against 0.64, and 0.87 for holes, against 0.92. Without silica, both were about twice as far off as predicting no change. Against internal photoemission, the conduction edges of insulators other than silica lay 0.5 eV too low on silicon, on average, and 0.5 eV too high on germanium. Barriers for holes were 0.7 eV too high on average, and Al₂O₃'s and HfO₂'s on silicon 0.9 to 2.3 eV too high. Nine of the alloy channels weren't compared, SiGe among them. The channel's gap, which the barrier for electrons subtracts, is unchecked, as are the density, the permittivity and the bonds.", "properties": {}}, "caveats": ["The potential feels no long-range field, and it sets where the ions near the interface end up, and so the interface's dipole. Melting eight pairs again in r²SCAN moved their mean barriers by up to 0.7 eV, and the standard errors leave that out.", "A stack has a gap if r²SCAN gives it over 0.3 eV at its one k-point. The others are averaged in, and the mean is unsound if they are the majority.", "By our own rule, a cell is partly crystallised if its cations' strongest Bragg peak is over half a perfect crystal's. Glassy ones have 0.15 to 0.4 of it, and some lie between.", "The hybrid's gaps of these glasses can miss those of real films by about 2 eV either way. Silica's is 9.9 eV against a measured 8.9 (Afanas'ev and Stesmans, 2000)."], "this_stack": {"electron_barrier_ev": 0.617, "hole_barrier_ev": 2.677, "r2scan_gap_at_one_k_point_ev": 1.141}, "mean_of_all_stacks": {"electron_barrier_ev": 0.336, "hole_barrier_ev": 2.956, "percent_with_a_gap": 100.0}, "partly_crystallised": false, "strongest_bragg_peak_of_the_cations": 0.226, "mean_atom_of_the_channel_faces": {"bonds_to_insulator_anions": 2.188, "bonds_to_insulator_cations": 0.312, "bonds_along_the_face": 0.0, "share_with_under_four_bonds": 0.125}, "largest_force_left_ev_angstrom": 0.425, "quench_ps": 13.8, "structure_from_learned_potential": {"lattice_angstrom": [[11.771, 0.0, 0.0], [0.0, 11.771, 0.0], [0.0, 0.0, 31.683]], "sites_fractional": [["Al", 0.9745, 0.9869, 0.4622], ["In", 0.2681, 0.2772, 0.4489], ["Al", 0.979, 0.5098, 0.4831], ["In", 0.2027, 0.719, 0.4686], ["Al", 0.5191, 0.0425, 0.4686], ["In", 0.7394, 0.2515, 0.4648], ["Al", 0.4811, 0.4878, 0.4654], ["In", 0.7819, 0.7868, 0.4508], ["As", 0.0951, 0.3859, 0.4212], ["As", 0.3966, 0.1301, 0.4133], ["As", 0.1089, 0.8708, 0.4184], ["As", 0.3725, 0.6264, 0.4219], ["As", 0.6137, 0.3834, 0.4179], ["As", 0.8808, 0.1331, 0.4174], ["As", 0.6005, 0.8822, 0.4218], ["As", 0.8973, 0.6242, 0.4181], ["Al", 0.0002, 0.2528, 0.3721], ["In", 0.2501, 0.997, 0.3732], ["Al", 0.0015, 0.7495, 0.3703], ["In", 0.2438, 0.4988, 0.373], ["Al", 0.507, 0.2568, 0.3696], ["In", 0.7455, 0.0016, 0.3728], ["Al", 0.4938, 0.7486, 0.3741], ["In", 0.7545, 0.5051, 0.3727], ["As", 0.1142, 0.125, 0.3251], ["As", 0.3858, 0.375, 0.3251], ["As", 0.1142, 0.625, 0.3251], ["As", 0.3858, 0.875, 0.3251], ["As", 0.6142, 0.125, 0.3251], ["As", 0.8858, 0.375, 0.3251], ["As", 0.6142, 0.625, 0.3251], ["As", 0.8858, 0.875, 0.3251], ["Al", 0.0, 0.0, 0.2786], ["In", 0.25, 0.25, 0.2786], ["Al", 0.0, 0.5, 0.2786], ["In", 0.25, 0.75, 0.2786], ["Al", 0.5, 0.0, 0.2786], ["In", 0.75, 0.25, 0.2786], ["Al", 0.5, 0.5, 0.2786], ["In", 0.75, 0.75, 0.2786], ["As", 0.1142, 0.375, 0.2322], ["As", 0.3858, 0.125, 0.2322], ["As", 0.1142, 0.875, 0.2322], ["As", 0.3858, 0.625, 0.2322], ["As", 0.6142, 0.375, 0.2322], ["As", 0.8858, 0.125, 0.2322], ["As", 0.6142, 0.875, 0.2322], ["As", 0.8858, 0.625, 0.2322], ["Al", 0.0, 0.25, 0.1858], ["In", 0.25, 0.0, 0.1858], ["Al", 0.0, 0.75, 0.1858], ["In", 0.25, 0.5, 0.1858], ["Al", 0.5, 0.25, 0.1858], ["In", 0.75, 0.0, 0.1858], ["Al", 0.5, 0.75, 0.1858], ["In", 0.75, 0.5, 0.1858], ["As", 0.1142, 0.125, 0.1393], ["As", 0.3858, 0.375, 0.1393], ["As", 0.1142, 0.625, 0.1393], ["As", 0.3858, 0.875, 0.1393], ["As", 0.6142, 0.125, 0.1393], ["As", 0.8858, 0.375, 0.1393], ["As", 0.6142, 0.625, 0.1393], ["As", 0.8858, 0.875, 0.1393], ["Al", 0.0021, 0.9954, 0.0929], ["In", 0.2511, 0.2509, 0.0942], ["Al", 0.0077, 0.4923, 0.0934], ["In", 0.2545, 0.7416, 0.0893], ["Al", 0.5067, 0.9943, 0.0969], ["In", 0.7539, 0.2484, 0.0914], ["Al", 0.4937, 0.5064, 0.0923], ["In", 0.7592, 0.7435, 0.0947], ["As", 0.1065, 0.357, 0.0472], ["As", 0.4038, 0.127, 0.0521], ["As", 0.1078, 0.8682, 0.0446], ["As", 0.391, 0.6209, 0.0395], ["As", 0.6158, 0.3834, 0.0484], ["As", 0.8909, 0.1182, 0.0443], ["As", 0.6052, 0.8575, 0.0546], ["As", 0.9094, 0.6311, 0.0478], ["Al", 0.0273, 0.1994, 0.9896], ["In", 0.2506, 0.0138, 0.0132], ["Al", 0.043, 0.6948, 0.9865], ["In", 0.2636, 0.4619, 0.0033], ["Al", 0.4908, 0.2658, 0.0039], ["In", 0.7428, 0.9763, 0.0094], ["Al", 0.5229, 0.7799, 0.9838], ["In", 0.7435, 0.5332, 0.0101], ["Ti", 0.3574, 0.0352, 0.7809], ["O", 0.0003, 0.5664, 0.9601], ["O", 0.1807, 0.4083, 0.9442], ["O", 0.2096, 0.1023, 0.6555], ["O", 0.0942, 0.4476, 0.6097], ["Ti", 0.1219, 0.5099, 0.5553], ["O", 0.3986, 0.6119, 0.8656], ["O", 0.2083, 0.454, 0.7391], ["Ti", 0.6229, 0.8684, 0.7822], ["O", 0.7463, 0.7458, 0.9184], ["Ti", 0.9152, 0.5125, 0.8279], ["O", 0.6345, 0.1162, 0.8856], ["Ti", 0.396, 0.5385, 0.8162], ["O", 0.0071, 0.8648, 0.6075], ["O", 0.6931, 0.507, 0.5856], ["O", 0.2666, 0.9218, 0.7896], ["O", 0.0343, 0.1973, 0.5701], ["O", 0.5332, 0.5612, 0.7904], ["O", 0.7981, 0.8615, 0.6673], ["O", 0.4574, 0.8348, 0.5609], ["Ti", 0.6641, 0.7923, 0.6627], ["Ti", 0.9755, 0.9369, 0.9323], ["Ta", 0.3628, 0.3231, 0.5447], ["Ti", 0.8968, 0.2182, 0.9143], ["O", 0.394, 0.3772, 0.4839], ["O", 0.1628, 0.8535, 0.674], ["O", 0.3727, 0.0969, 0.9351], ["O", 0.2099, 0.0193, 0.5592], ["O", 0.5364, 0.91, 0.6591], ["O", 0.7808, 0.5495, 0.9415], ["O", 0.4069, 0.0785, 0.8418], ["O", 0.4472, 0.1945, 0.6612], ["O", 0.2975, 0.2499, 0.5927], ["O", 0.6081, 0.8222, 0.7283], ["O", 0.1452, 0.7339, 0.745], ["Ti", 0.1346, 0.1335, 0.5347], ["O", 0.3199, 0.8113, 0.8889], ["O", 0.2699, 0.6086, 0.7978], ["Ti", 0.3576, 0.2463, 0.8442], ["O", 0.7692, 0.54, 0.8146], ["Ti", 0.8265, 0.4344, 0.5495], ["O", 0.2441, 0.2309, 0.5123], ["O", 0.3184, 0.1959, 0.7848], ["O", 0.645, 0.2155, 0.6087], ["O", 0.1465, 0.9291, 0.9439], ["O", 0.4991, 0.7156, 0.9313], ["Ti", 0.0354, 0.4291, 0.9326], ["O", 0.248, 0.2386, 0.8844], ["O", 0.0036, 0.2309, 0.6591], ["O", 0.4386, 0.6278, 0.5893], ["O", 0.0171, 0.297, 0.8899], ["Ti", 0.6932, 0.8867, 0.917], ["O", 0.4844, 0.2102, 0.5422], ["O", 0.5327, 0.7821, 0.8193], ["O", 0.7446, 0.2927, 0.5312], ["O", 0.5313, 0.9161, 0.8902], ["O", 0.623, 0.391, 0.6686], ["Ti", 0.4811, 0.0624, 0.8913], ["O", 0.0611, 0.114, 0.817], ["O", 0.5452, 0.5583, 0.5074], ["O", 0.6316, 0.1216, 0.4887], ["O", 0.8304, 0.4982, 0.4979], ["Ti", 0.2127, 0.3117, 0.7631], ["O", 0.4085, 0.001, 0.5013], ["O", 0.7069, 0.2052, 0.8023], ["O", 0.7526, 0.9322, 0.8612], ["O", 0.9594, 0.5118, 0.8866], ["O", 0.9497, 0.8958, 0.7955], ["Ti", 0.0168, 0.2591, 0.8327], ["Ti", 0.2829, 0.2228, 0.9405], ["Ta", 0.9718, 0.5296, 0.6311], ["O", 0.8523, 0.4964, 0.6704], ["O", 0.277, 0.7957, 0.522], ["Ta", 0.2198, 0.8663, 0.7281], ["O", 0.6624, 0.6352, 0.6668], ["O", 0.6516, 0.803, 0.6066], ["O", 0.8528, 0.0812, 0.6112], ["Ti", 0.339, 0.1338, 0.6266], ["O", 0.3746, 0.857, 0.9811], ["O", 0.4754, 0.2566, 0.8836], ["Ti", 0.9295, 0.2188, 0.6097], ["Ti", 0.6069, 0.2965, 0.9171], ["O", 0.258, 0.4539, 0.5459], ["O", 0.9116, 0.3605, 0.8159], ["O", 0.8967, 0.1224, 0.7527], ["O", 0.9618, 0.7744, 0.9495], ["O", 0.1368, 0.335, 0.8119], ["O", 0.4086, 0.0188, 0.597], ["O", 0.9792, 0.0127, 0.6773], ["O", 0.1745, 0.1656, 0.9787], ["O", 0.8675, 0.3604, 0.6026], ["Ti", 0.0065, 0.0291, 0.7753], ["Ti", 0.3177, 0.7158, 0.5723], ["O", 0.0018, 0.4225, 0.53], ["O", 0.5807, 0.4479, 0.9287], ["Ti", 0.6272, 0.5985, 0.9292], ["Ti", 0.8901, 0.6463, 0.9173], ["Ti", 0.7344, 0.0928, 0.8424], ["O", 0.3687, 0.3185, 0.9781], ["O", 0.0615, 0.0714, 0.4921], ["Ti", 0.65, 0.6357, 0.8156], ["O", 0.9094, 0.5746, 0.5816], ["O", 0.3685, 0.7954, 0.7172], ["Ti", 0.3389, 0.94, 0.5447], ["Ti", 0.7111, 0.5018, 0.6468], ["O", 0.7187, 0.0005, 0.7867], ["O", 0.8759, 0.8977, 0.4829], ["O", 0.6284, 0.0211, 0.5662], ["O", 0.4766, 0.4113, 0.5723], ["Ti", 0.6284, 0.1718, 0.5516], ["O", 0.7442, 0.7682, 0.8007], ["O", 0.1175, 0.0023, 0.7368], ["O", 0.0215, 0.5646, 0.792], ["O", 0.3431, 0.0079, 0.7204], ["O", 0.5817, 0.2195, 0.9645], ["Ti", 0.5957, 0.2396, 0.6607], ["O", 0.815, 0.9551, 0.947], ["O", 0.87, 0.1462, 0.8624], ["O", 0.6678, 0.1636, 0.7054], ["O", 0.2751, 0.8208, 0.6081], ["O", 0.0449, 0.6578, 0.6529], ["O", 0.9662, 0.9135, 0.8802], ["O", 0.1274, 0.2272, 0.7313], ["O", 0.3669, 0.3878, 0.8211], ["Ti", 0.5456, 0.5432, 0.5636], ["Ti", 0.8644, 0.8346, 0.8362], ["O", 0.1697, 0.6539, 0.5811], ["Ti", 0.0872, 0.1259, 0.6872], ["O", 0.9718, 0.1047, 0.9473], ["Ti", 0.5471, 0.9176, 0.5953], ["Ti", 0.7432, 0.1321, 0.7538], ["Ti", 0.1534, 0.5863, 0.7637], ["O", 0.9017, 0.6974, 0.8602], ["O", 0.1861, 0.6956, 0.9669], ["Ti", 0.1214, 0.7774, 0.6249], ["Ti", 0.9002, 0.9506, 0.6369], ["Ta", 0.2599, 0.8201, 0.9427], ["O", 0.6093, 0.9004, 0.9661], ["O", 0.7635, 0.2928, 0.9157], ["O", 0.6139, 0.6351, 0.871], ["O", 0.9588, 0.3174, 0.9642], ["O", 0.5022, 0.9745, 0.7691], ["O", 0.0953, 0.599, 0.4987], ["Ti", 0.4648, 0.7494, 0.8743], ["O", 0.6198, 0.6512, 0.9865], ["Ti", 0.4673, 0.9084, 0.7117]]}, "structure_after_r2scan": {"lattice_angstrom": [[11.771, 0.0, 0.0], [0.0, 11.771, 0.0], [0.0, 0.0, 31.683]], "sites_fractional": [["Al", 0.9745, 0.9947, 0.4618], ["In", 0.2792, 0.2727, 0.4491], ["Al", 0.0036, 0.4785, 0.471], ["In", 0.2037, 0.7139, 0.4655], ["Al", 0.5268, 0.0351, 0.4686], ["In", 0.7403, 0.2464, 0.4622], ["Al", 0.4889, 0.4892, 0.4683], ["In", 0.7883, 0.7859, 0.4534], ["As", 0.1102, 0.3735, 0.4155], ["As", 0.4039, 0.1258, 0.4134], ["As", 0.1106, 0.8741, 0.4194], ["As", 0.3787, 0.6259, 0.4229], ["As", 0.614, 0.3833, 0.4183], ["As", 0.8782, 0.1301, 0.4147], ["As", 0.6056, 0.8752, 0.4225], ["As", 0.9006, 0.6245, 0.4187], ["Al", 0.9978, 0.2479, 0.37], ["In", 0.2519, 0.9982, 0.3734], ["Al", 0.0022, 0.7523, 0.3708], ["In", 0.2514, 0.5033, 0.3718], ["Al", 0.5079, 0.2577, 0.3696], ["In", 0.7432, 0.997, 0.3721], ["Al", 0.4958, 0.7482, 0.3738], ["In", 0.7555, 0.5061, 0.3735], ["As", 0.1142, 0.125, 0.3251], ["As", 0.3858, 0.375, 0.3251], ["As", 0.1142, 0.625, 0.3251], ["As", 0.3858, 0.875, 0.3251], ["As", 0.6142, 0.125, 0.3251], ["As", 0.8858, 0.375, 0.3251], ["As", 0.6142, 0.625, 0.3251], ["As", 0.8858, 0.875, 0.3251], ["Al", 0.0, 0.0, 0.2786], ["In", 0.25, 0.25, 0.2786], ["Al", 0.0, 0.5, 0.2786], ["In", 0.25, 0.75, 0.2786], ["Al", 0.5, 0.0, 0.2786], ["In", 0.75, 0.25, 0.2786], ["Al", 0.5, 0.5, 0.2786], ["In", 0.75, 0.75, 0.2786], ["As", 0.1142, 0.375, 0.2322], ["As", 0.3858, 0.125, 0.2322], ["As", 0.1142, 0.875, 0.2322], ["As", 0.3858, 0.625, 0.2322], ["As", 0.6142, 0.375, 0.2322], ["As", 0.8858, 0.125, 0.2322], ["As", 0.6142, 0.875, 0.2322], ["As", 0.8858, 0.625, 0.2322], ["Al", 0.0, 0.25, 0.1858], ["In", 0.25, 0.0, 0.1858], ["Al", 0.0, 0.75, 0.1858], ["In", 0.25, 0.5, 0.1858], ["Al", 0.5, 0.25, 0.1858], ["In", 0.75, 0.0, 0.1858], ["Al", 0.5, 0.75, 0.1858], ["In", 0.75, 0.5, 0.1858], ["As", 0.1142, 0.125, 0.1393], ["As", 0.3858, 0.375, 0.1393], ["As", 0.1142, 0.625, 0.1393], ["As", 0.3858, 0.875, 0.1393], ["As", 0.6142, 0.125, 0.1393], ["As", 0.8858, 0.375, 0.1393], ["As", 0.6142, 0.625, 0.1393], ["As", 0.8858, 0.875, 0.1393], ["Al", 0.0002, 0.9969, 0.0928], ["In", 0.2484, 0.2529, 0.0937], ["Al", 0.0048, 0.4941, 0.0932], ["In", 0.2529, 0.7446, 0.0894], ["Al", 0.5036, 0.9967, 0.0956], ["In", 0.7513, 0.2506, 0.092], ["Al", 0.4932, 0.5057, 0.0917], ["In", 0.7539, 0.7488, 0.0947], ["As", 0.1014, 0.3586, 0.0459], ["As", 0.3985, 0.1282, 0.0497], ["As", 0.1041, 0.869, 0.0436], ["As", 0.389, 0.6235, 0.0387], ["As", 0.6113, 0.3801, 0.0465], ["As", 0.8877, 0.1209, 0.0445], ["As", 0.5984, 0.8573, 0.0518], ["As", 0.9025, 0.6321, 0.0477], ["Al", 0.0184, 0.2017, 0.9893], ["In", 0.2437, 0.0173, 0.0103], ["Al", 0.0312, 0.6936, 0.9872], ["In", 0.2567, 0.4676, 0.0028], ["Al", 0.4843, 0.2663, 0.0009], ["In", 0.7373, 0.9814, 0.0102], ["Al", 0.5138, 0.7773, 0.9805], ["In", 0.7353, 0.5347, 0.0099], ["Ti", 0.3244, 0.0378, 0.7813], ["O", 0.9927, 0.5664, 0.9584], ["O", 0.1722, 0.4057, 0.9429], ["O", 0.2062, 0.1174, 0.6563], ["O", 0.0828, 0.4518, 0.6027], ["Ti", 0.1323, 0.502, 0.5494], ["O", 0.4008, 0.5958, 0.8626], ["O", 0.1982, 0.4673, 0.7385], ["Ti", 0.6015, 0.8709, 0.7859], ["O", 0.7412, 0.7466, 0.9158], ["Ti", 0.9159, 0.5204, 0.8267], ["O", 0.615, 0.1172, 0.8825], ["Ti", 0.3983, 0.5398, 0.81], ["O", 0.9829, 0.8635, 0.597], ["O", 0.6594, 0.5472, 0.6041], ["O", 0.206, 0.9461, 0.7842], ["O", 0.0476, 0.1855, 0.5767], ["O", 0.5385, 0.5553, 0.7867], ["O", 0.7904, 0.8944, 0.6659], ["O", 0.4459, 0.8286, 0.5649], ["Ti", 0.6607, 0.8122, 0.669], ["Ti", 0.9679, 0.937, 0.9331], ["Ta", 0.3774, 0.3183, 0.5447], ["Ti", 0.8892, 0.2175, 0.913], ["O", 0.4037, 0.3739, 0.4846], ["O", 0.1264, 0.8371, 0.668], ["O", 0.3619, 0.1081, 0.9324], ["O", 0.2004, 0.0091, 0.5487], ["O", 0.5225, 0.9213, 0.6633], ["O", 0.7755, 0.5501, 0.9414], ["O", 0.3844, 0.0855, 0.8419], ["O", 0.449, 0.193, 0.6617], ["O", 0.3013, 0.2468, 0.5912], ["O", 0.5922, 0.8339, 0.7314], ["O", 0.1273, 0.7429, 0.7434], ["Ti", 0.1349, 0.1377, 0.5328], ["O", 0.2982, 0.7905, 0.8875], ["O", 0.2877, 0.6324, 0.7907], ["Ti", 0.3562, 0.2569, 0.8409], ["O", 0.78, 0.5519, 0.8033], ["Ti", 0.8686, 0.3899, 0.5359], ["O", 0.2514, 0.2298, 0.5122], ["O", 0.313, 0.1977, 0.782], ["O", 0.6464, 0.2221, 0.6093], ["O", 0.139, 0.9266, 0.9428], ["O", 0.4954, 0.7121, 0.927], ["Ti", 0.0264, 0.4281, 0.9318], ["O", 0.2516, 0.2572, 0.8823], ["O", 0.0017, 0.261, 0.6614], ["O", 0.4149, 0.6213, 0.5918], ["O", 0.0112, 0.2955, 0.8887], ["Ti", 0.6877, 0.8868, 0.9169], ["O", 0.4972, 0.2082, 0.5422], ["O", 0.5203, 0.767, 0.8204], ["O", 0.757, 0.2709, 0.5291], ["O", 0.505, 0.9134, 0.8853], ["O", 0.601, 0.3974, 0.6745], ["Ti", 0.4652, 0.0577, 0.8898], ["O", 0.0545, 0.1193, 0.8144], ["O", 0.5471, 0.5571, 0.512], ["O", 0.6396, 0.111, 0.4898], ["O", 0.8585, 0.428, 0.4793], ["Ti", 0.2132, 0.3255, 0.7636], ["O", 0.416, 0.993, 0.5011], ["O", 0.7106, 0.2102, 0.8009], ["O", 0.7411, 0.9372, 0.861], ["O", 0.9478, 0.5096, 0.8859], ["O", 0.9394, 0.896, 0.7961], ["Ti", 0.0128, 0.2636, 0.831], ["Ti", 0.271, 0.2348, 0.9396], ["Ta", 0.9382, 0.5052, 0.6163], ["O", 0.8346, 0.4846, 0.6623], ["O", 0.2797, 0.7897, 0.5188], ["Ta", 0.1909, 0.8717, 0.7189], ["O", 0.6698, 0.6618, 0.6833], ["O", 0.6348, 0.8014, 0.6136], ["O", 0.8332, 0.0803, 0.5944], ["Ti", 0.3382, 0.1373, 0.6277], ["O", 0.3671, 0.8505, 0.9773], ["O", 0.4801, 0.2837, 0.8728], ["Ti", 0.9349, 0.1987, 0.6128], ["Ti", 0.5992, 0.3009, 0.914], ["O", 0.2712, 0.4542, 0.5456], ["O", 0.9108, 0.3676, 0.8143], ["O", 0.8919, 0.1057, 0.7519], ["O", 0.9544, 0.7727, 0.9485], ["O", 0.1342, 0.3395, 0.8118], ["O", 0.3922, 0.0162, 0.5969], ["O", 0.974, 0.0556, 0.6529], ["O", 0.1641, 0.1689, 0.9762], ["O", 0.8813, 0.3409, 0.5953], ["Ti", 0.0099, 0.0219, 0.7749], ["Ti", 0.3035, 0.7145, 0.5713], ["O", 0.0281, 0.3932, 0.5215], ["O", 0.5737, 0.4477, 0.9308], ["Ti", 0.6225, 0.5959, 0.9275], ["Ti", 0.8836, 0.6444, 0.9165], ["Ti", 0.7231, 0.0963, 0.8419], ["O", 0.3618, 0.3239, 0.9764], ["O", 0.0503, 0.096, 0.4897], ["Ti", 0.6523, 0.6314, 0.8138], ["O", 0.8798, 0.5364, 0.5624], ["O", 0.3414, 0.7985, 0.711], ["Ti", 0.3358, 0.9356, 0.5424], ["Ti", 0.6852, 0.5222, 0.6591], ["O", 0.6914, 0.0067, 0.7871], ["O", 0.8805, 0.9022, 0.4835], ["O", 0.6166, 0.0123, 0.5696], ["O", 0.481, 0.4067, 0.5763], ["Ti", 0.6411, 0.1606, 0.5534], ["O", 0.7298, 0.7767, 0.8027], ["O", 0.0819, 0.0031, 0.7228], ["O", 0.0383, 0.5705, 0.7985], ["O", 0.3209, 0.0083, 0.7201], ["O", 0.5689, 0.2183, 0.9597], ["Ti", 0.594, 0.2476, 0.6613], ["O", 0.807, 0.9517, 0.9481], ["O", 0.8615, 0.1433, 0.8621], ["O", 0.6716, 0.1691, 0.7046], ["O", 0.2474, 0.8196, 0.6045], ["O", 0.9964, 0.6491, 0.6335], ["O", 0.9541, 0.9147, 0.881], ["O", 0.1283, 0.2337, 0.7328], ["O", 0.3507, 0.3922, 0.8075], ["Ti", 0.534, 0.5479, 0.5693], ["Ti", 0.8546, 0.836, 0.8373], ["O", 0.1545, 0.6519, 0.5733], ["Ti", 0.0809, 0.1481, 0.6858], ["O", 0.9621, 0.1046, 0.9465], ["Ti", 0.531, 0.9153, 0.5998], ["Ti", 0.7401, 0.1314, 0.7533], ["Ti", 0.1575, 0.5998, 0.7644], ["O", 0.8964, 0.696, 0.8585], ["O", 0.1759, 0.6887, 0.9688], ["Ti", 0.0896, 0.7682, 0.6155], ["Ti", 0.8836, 0.9608, 0.6251], ["Ta", 0.2464, 0.8114, 0.9426], ["O", 0.5933, 0.9005, 0.9613], ["O", 0.7548, 0.2925, 0.9122], ["O", 0.6281, 0.6099, 0.8685], ["O", 0.9487, 0.3175, 0.9627], ["O", 0.4627, 0.9565, 0.7748], ["O", 0.1042, 0.579, 0.4925], ["Ti", 0.4445, 0.7428, 0.8728], ["O", 0.6143, 0.654, 0.984], ["Ti", 0.4449, 0.9074, 0.7142]]}, "definitions": "The barrier for holes is the channel's valence edge less the insulator's, and that for electrons is the insulator's conduction edge less the channel's. By our own rule, the glass's valence edge passes over one filled level for every 20 anions, which in oxides usually puts it 0.2 to 0.7 eV under the highest, and with nitrogen can put it further. Its conduction edge passes over up to as many empty levels that are spread over fewer than ten atoms.", "run_times": ["r²SCAN and HSE06 on the channel's crystal in our DFT code (8 atoms): 322 s on 16 vCPUs (Intel Xeon).", "melt, quench and vibrations of the glass with PET-MAD, 6 runs (107 atoms): 2,342 to 2,543 s each on 4 vCPUs (AMD EPYC).", "r²SCAN relaxation of the glass in our DFT code, 6 runs (107 atoms): 296 to 766 s each on 16 vCPUs (AMD EPYC).", "levels of the glass in our DFT code, once with HSE06 and twice with dielectric-dependent PBE0, 6 runs (107 atoms): 340 to 568 s each on 16 vCPUs (AMD EPYC, Intel Xeon).", "melt and quench of the insulator on the channel with PET-MAD, 10 runs (234 atoms): 878 to 1,435 s each on 16 vCPUs (AMD EPYC, Intel Xeon).", "r²SCAN relaxation of the stack in our DFT code, 10 runs (234 atoms): 280 to 949 s each on 16 vCPUs (Intel Xeon)."]}